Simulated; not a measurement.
{"formula": "MoP", "space_group": "P-6m2", "property": "vacancy", "of": {"defect": "Mo vacancy", "charge": 0}, "method": {"name": "r²SCAN supercell, relaxed in a fixed cell", "program": "dft", "known_error": "In 25 pure metals the vacancy's energy was 0.3 eV from the measured one on average and up to 1.1 eV off; no alloy or metallic compound was checked, and of magnetic compounds only two oxides, whose O vacancies were 0.3 and 0.9 eV too high."}, "notes": ["It is in a supercell of 54 atoms that repeats every 9.5 Å.", "In the compound the chemical potential of Mo is at most its element's, and wherever it is lower, the vacancy costs less by as much."], "values": {"formation_energy_with_its_atom_put_in_its_element_eV": 2.44, "the_same_with_no_atom_moved_eV": 2.62, "element_as": "bcc Mo (space group Im-3m)", "change_of_net_moment_muB": 0.0}, "structure": {"cell": {"a": 3.235, "c": 3.182}, "sites": [["Mo", "1a", 0, 0, 0], ["P", "1d", "1/3", "2/3", 0.5]], "relaxed_in": "r²SCAN", "starting_structure": "a measured one from the Crystallography Open Database"}, "ground_state": {"method": "r²SCAN", "program": "dft", "energy_above_hull_meV_per_atom": 0, "magnetic_order": "none"}, "notes_on_the_results": {"notes": ["Relaxing moves the nearest atoms: 6 P by 0.03 Å inwards on average.", "A learned potential (PET-OMat) gave DFT its first guess, and found no other low minimum by pushing the atoms around this vacancy."]}, "run_times": {"this_property": ["The learned potential PET-OMat, relaxations of a supercell with a vacancy (53 atoms, 1 defect position): 26 s on 16 vCPUs (AMD EPYC).", "r²SCAN relaxation in a fixed cell, 2 runs (3×3×3 k-mesh): 59 s (53 atoms, 5 steps) and 2.4 min (54 atoms, 4 steps) on 16 vCPUs.", "r²SCAN single point, 3 runs (53 atoms): from 39 s (3×3×3 k-mesh, spin-polarised) to 2.2 min (6×6×6 k-mesh) on 16 vCPUs, summing to 4.6 min.", "r²SCAN single point, 3 runs: from 2 s (2 atoms, 9×9×9 k-mesh) to 3.2 min (53 atoms, 3×3×3 k-mesh) on 4 vCPUs, summing to 3.3 min.", "Together these used 2.5 vCPU-hours.", "Its runs, timed or not, include those on the perfect crystal, but not any shared ones behind its element's energy."]}}